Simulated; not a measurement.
{"formula": "Hf3O3N2", "space_group": "Cm", "property": "point defect", "of": {"defect": "S on N's site", "site": ["N", "2a", 0.8168, 0, 0.0552]}, "method": {"name": "HSE06 supercell at one k-point, with the atoms held where r²SCAN left them after a search in PBEsol, and corrected for its size", "program": "VASP 6.6.1, with our DFT code for the band gap and the permittivities, and pydefect 0.10.1 for the correction"}, "notes": ["Only the nearest neighbours are listed, so longer bonds may be left out.", "The remaining notes are on the crystal's structure and ground state.", "The gap in r²SCAN is typically 20 to 30% too narrow, by our tests."], "caution": "Some of these results are doubtful; see the notes after them.", "values": {"host_band_gap_eV": 4.55, "stable_charges": [1, -1, -2], "further_charges_may_be_stable": true, "transition_levels": [{"charges": "+1/-1", "above_valence_band_eV": 3.99, "below_conduction_band_eV": 0.56}, {"charges": "-1/-2", "above_valence_band_eV": 4.29, "below_conduction_band_eV": 0.26}]}, "structure": {"cell": {"a": 10.568, "b": 3.988, "c": 10.609, "beta": 90.64}, "sites": [["Hf", "2a", 0, 0, 0], ["Hf", "2a", 0.0063, 0, 0.3844], ["Hf", "2a", 0.055, 0, 0.6908], ["Hf", "2a", 0.6798, 0, 0.1912], ["Hf", "2a", 0.7188, 0, 0.4992], ["Hf", "2a", 0.7263, 0, 0.8844], ["O", "2a", 0.1095, 0, 0.1823], ["O", "2a", 0.5532, 0, 0.0202], ["O", "2a", 0.6149, 0, 0.6883], ["O", "2a", 0.8179, 0, 0.3276], ["O", "2a", 0.9054, 0, 0.8198], ["O", "2a", 0.9073, 0, 0.5551], ["N", "2a", 0.1588, 0, 0.8652], ["N", "2a", 0.1623, 0, 0.5205], ["N", "2a", 0.5637, 0, 0.3606], ["N", "2a", 0.8168, 0, 0.0552]], "relaxed_in": "r²SCAN", "starting_structure": "a calculated one from the Alexandria database"}, "ground_state": {"method": "r²SCAN", "program": "our DFT code", "energy_above_hull_meV_per_atom": 58, "magnetic_order": "none"}, "notes_on_the_results": {"notes": ["Charges from +1 to −3 were calculated, in a supercell of 80 atoms whose images lie 10.6 Å apart. There, at one mean-value k-point, away from Γ, VASP relaxed 26 defect structures with PBEsol, and then, with r²SCAN, the best at each charge that the defect held. A relaxation stops, often at its first step in the second functional, once it is predicted to gain under 4 meV more in the first or 8 meV in the second, and that gain is counted. One that runs out of steps may have up to 50 meV left. The size correction (after Kumagai and Oba) uses a static permittivity of 13 to 22 by axis. Of three sites it is on the one that is lowest at a charge of +1, by 0.55 and 1.00 eV in PBEsol. Its other charges were started only there, and on another site its levels may differ. Of the four sites that N has, only three were calculated.", "VASP then ran HSE06 on six of the defect's structures and on the perfect cell, with the atoms held. Those are the states that were stable in r²SCAN or might become so, and the hybrid hasn't tested any other charge. The valence-band top is the perfect cell's highest level, moved by r²SCAN's step from its k-point to the true top, and the gap of 4.5 eV is HSE06's by our DFT code. These values leave out spin–orbit coupling, which narrows the ground state's gap by 0.02 eV.", "As the Fermi level rises through the gap, the defect's charge goes from +1 to −1, then −2. (+1/−1) lies 3.99 eV above the valence-band top and 0.56 eV below the conduction-band bottom. It takes more than one electron at once, but there the charge 0 lies 0.03 eV higher, so near that a negative U isn't shown. (−1/−2) lies 4.29 eV above the valence-band top and 0.26 eV below the conduction-band bottom.", "Counting from the valence-band top, the study from r²SCAN's energies, in the same gap, has (+1/0) at 3.80 eV; (0/−1) at 3.96 eV; (−1/−2) at 4.19 eV; (−2/−3) at 4.54 eV. That study's energy at a charge of 0 isn't plain r²SCAN's, whose self-interaction tends to spread a carrier. The trapped electron's energy is taken from its orbital, as calculated in the same structure without that carrier.", "At a charge of +1, it has 3 Hf at 2.41 to 2.51 Å and 3 O at 2.88 to 2.93 Å, where N had 3 Hf at 2.03 to 2.06 Å and 2 O at 2.68 to 2.89 Å, and lies 0.8 Å off the site. At a charge of −1, it has 3 Hf at 2.45 to 2.74 Å and 2 O at 2.72 to 2.82 Å, where N had 3 Hf at 2.03 to 2.06 Å, and lies 1.5 Å off the site. At a charge of −2, with one unpaired electron and 85% of the atoms' spin on three Hf, it has 3 Hf at 2.41 to 2.68 Å and 2 O at 2.73 to 2.84 Å, where N had 3 Hf at 2.03 to 2.06 Å, and lies 1.5 Å off the site.", "With self-interaction taken out, the study in r²SCAN traps an electron 0.75 eV from the conduction-band bottom, at a charge of 0. Methods can differ by half an eV or more on such a carrier, even on one structure.", "That near the conduction-band bottom, and at so high a charge, (−1/−2) may not lie in the gap at all, given the error of the correction for the cell's size.", "In r²SCAN another spin lay about as low at a charge of −1. The hybrid wasn't run with that spin, so such a charge may be more stable than it seems here.", "HSE06 often makes so wide a gap too narrow, by a few tenths of an eV or, in the widest, by over 2 eV, so levels may lie further from one edge or both than is given, and one just inside the true gap may be missed.", "The remaining notes are on the crystal's structure and ground state.", "The crystal lies 58 meV per atom above another structure of this formula, one from our own calculations in space group Cmc2_1."], "on_the_method": {"known_error": "Twenty donors' levels were 0.13 eV from measured ones on average, but the eight deeper than 0.1 eV were 0.3 off and the worst 1.2."}}, "run_times": {"this_property": ["Our DFT code, r²SCAN single point (16 atoms, 48 k-points): 26 s on 4 vCPUs (Intel Xeon).", "Our DFT code, HSE06 single point with band energies (16 atoms, 24 k-points, bands at 5 k-points): 3.0 min on 16 vCPUs (Intel Xeon).", "Our DFT code, r²SCAN single point with band energies (16 atoms, 96 k-points, bands at 4 k-points): 47 s on 4 vCPUs (Intel Xeon).", "Our DFT code, r²SCAN DFPT Γ-point phonons, permittivity and Born charges with their ground state (16 atoms, 48 k-points, further k-points of its own for the field's response): 94 s on 16 vCPUs (Intel Xeon).", "pydefect, finite-size charge corrections, 39 runs: 1 to 3 s each on 4 vCPUs, summing to 89 s.", "Its runs, timed or not, include those on the perfect crystal, and the semilocal search for the defect's structures."]}}